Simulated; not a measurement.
{"material": "P-3m1 La₂O₃(0001) on Im-3m Fe(111)", "what": "A dielectric film's permittivity, and the inverse capacitance of its ideal interface, calculated in r²SCAN+rVV10", "check_against_measurements": "The interface capacitance from this method failed its check against measurements, so it is only an ideal, abrupt interface's and shouldn't be taken for a real device's. On six measured capacitors it did worse than guessing, being about 60 m²/F too low for two of amorphous Al₂O₃, for which sapphire stood in, and from 7 too low to 9 too high for the others. The permittivities were far better than guessing, but also missed the bars that were set beforehand: the static one through a few crystals with soft modes, and the electronic one narrowly.", "cell": {"method": "Both lattices are from r²SCAN+rVV10 in VASP, and the electrode is strained to fit the film. This is the pair's smallest fit, whose faces needn't be those that would grow. The learned potential PET-MAD, with D3's dispersion, relaxed 32 placings and chose the endings and how the two lie. The potential has no spin, so it held the electrode rigid, with stand-ins for any Fe or Co. r²SCAN+rVV10 in our DFT code then relaxed the stack to 0.01 eV/Å, within any symmetry that it nearly had, and with the electrode's last 3 Å held where that potential left it. In DFT the electrode started as a ferromagnet. It wasn't searched for unstable modes, and nothing tests whether the two would react.", "film": {"bulk_lattice_lengths_A": [3.924, 3.924, 6.077], "atoms": 20, "thickness_between_outer_atoms_A": 22.4, "plane_at_the_interface_before_relaxing": "1 O"}, "electrode": {"bulk_lattice_lengths_A": [2.855, 2.855, 2.855], "atoms": 12, "thickness_between_outer_atoms_A": 9.3, "plane_at_the_interface_before_relaxing": "1 Fe", "strain_in_the_plane": "−2.8% and −2.8%"}, "shortest_distance_across": "1.91 Å, from the electrode's Fe to the film's O"}, "definitions": "The permittivity is along the film's normal. For a film of thickness t, 1/C per area is t/(ε ε₀) plus this one interface's inverse capacitance, and a capacitor's other interface adds its own. t counts from where the film would begin if all its atoms had the density of its middle, and each Å by which that plane is moved into the film adds 11.29/ε m²/F. A negative value only means that the film acts thinner than t. The added oxide thickness is the same quantity in Å of SiO₂. The electrode's imperfect screening is included. A small part of that, the Fermi level's rise within its bands, was worked out from its levels outside the program. Here t counts from 0.94 Å above the electrode's highest atom. Our DFT code's own output counts t from the input's dielectric_boundary, midway between the two sides, and lacks that small part, so it prints another value.", "with_relaxed_ions": {"method": "r²SCAN+rVV10, on 8×8 k-points with 0.15 eV of Gaussian smearing. A charged sheet over the film draws in 3×10¹² electrons per cm², and the values come from a straight line through the potential's change in the film. The ions relax in its field, at 0 K, with the film free along its normal and in shear but clamped in its plane. Constant forces cancel those that the first relaxation left.", "program": "Our DFT code (PAW, 500 eV)", "known_error": "The permittivity was a median of 4% from measurements at room temperature, on 39 crystals, but four of the five measured above 30 came out 18 to 110% too high. The inverse capacitance failed its check, and in trials on about 40 stacks a thicker film, a tighter relaxation or an electrode's finer k-mesh moved it by up to 0.8 m²/F, but for one that then fell into another structure.", "warnings": ["Some of these results are doubtful; see the notes after them."], "moment_of_the_cell_bohr_magnetons": 32.1, "errors_from_the_lines_bend_and_any_leak_alone": {"permittivity": 0.3, "inverse_capacitance_m2_per_F": 0.07}, "static_permittivity": 24.9, "inverse_interface_capacitance_m2_per_F": 0.4, "added_oxide_thickness_A": 0.1, "notes_on_the_results": {"warnings": ["The gate stack's results may be inaccurate because the permittivity varies by 1.3% near the middle of the film. Use a thicker film of one material."]}}, "with_frozen_ions": {"method": "r²SCAN+rVV10, on 8×8 k-points with 0.15 eV of Gaussian smearing. A charged sheet over the film draws in 3×10¹² electrons per cm², and the values come from a straight line through the potential's change in the film. The ions are frozen.", "program": "Our DFT code (PAW, 500 eV)", "known_error": "The permittivity was 5% too high on average, against 36 measured crystals. This inverse capacitance wasn't compared with measurements. A k-mesh twice as fine moved it by up to 0.3 m²/F on ten electrodes. VASP repeated it within 0.5 on five of the six stacks that had a value in both codes.", "moment_of_the_cell_bohr_magnetons": 32.1, "errors_from_the_lines_bend_and_any_leak_alone": {"permittivity": 0.02, "inverse_capacitance_m2_per_F": 0.1}, "electronic_permittivity": 4.43, "inverse_interface_capacitance_m2_per_F": -1.1, "added_oxide_thickness_A": -0.4}, "bulk_crystal": {"method": "The dielectric response of the film's bulk crystal in r²SCAN+rVV10, along the film's normal, at 0 K and in a fixed cell", "program": "our DFT code", "known_error": "Against measurements, the electronic value was 5% too high on average (41 crystals). The static one was a median of 5% off (43), but up to 60% too high where a mode is soft, and over three times too high in rutile.", "pressure_at_this_lattice_GPa": 0.3, "static_permittivity": 24.9, "electronic_permittivity": 4.42}, "structure": {"about": "As relaxed above. The first 20 atoms are the film's.", "cell_in_the_plane_A": [[3.924, 0.0], [-1.962, 3.398]], "symbols": "O La O La O O La O La O O La O La O O La O La O Fe Fe Fe Fe Fe Fe Fe Fe Fe Fe Fe Fe", "positions_A": "0.00 2.26 39.61; 1.96 1.13 39.00; 0.00 0.00 37.49; 0.00 2.26 36.01; 1.96 1.13 35.35; 0.00 2.26 33.57; 1.96 1.13 32.91; 0.00 0.00 31.42; 0.00 2.26 29.93; 1.96 1.13 29.27; 0.00 2.26 27.49; 1.96 1.13 26.83; 0.00 0.00 25.34; 0.00 2.26 23.86; 1.96 1.13 23.20; 0.00 2.26 21.42; 1.96 1.13 20.76; 1.96 3.40 19.27; 0.00 2.26 17.79; 1.96 1.13 17.20; 1.96 3.40 6.00; 0.00 2.26 6.85; 1.96 1.13 7.70; 1.96 3.40 8.55; 0.00 2.26 9.40; 1.96 1.13 10.25; 1.96 3.40 11.09; 0.00 2.26 11.91; 1.96 1.13 12.80; 1.96 3.40 13.70; 0.00 2.26 14.40; 1.96 1.13 15.29"}, "run_times": ["structure search with the learned potential PET-MAD and D3 (32 atoms): 74 s on 16 vCPUs (AMD EPYC).", "r²SCAN+rVV10 relaxation of the stack in our DFT code (32 atoms): 161 s on 16 vCPUs (AMD EPYC).", "r²SCAN+rVV10 gating of the stack with frozen ions in our DFT code (32 atoms): 155 s on 16 vCPUs (AMD EPYC).", "r²SCAN+rVV10 gating of the stack with relaxed ions in our DFT code (32 atoms): 461 s on 16 vCPUs (AMD EPYC).", "r²SCAN+rVV10 dielectric response of the bulk crystal in our DFT code (5 atoms): 27 s on 16 vCPUs (AMD EPYC)."]}